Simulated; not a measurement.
{"material": "amorphous SiO₂/largely crystalline HfO₂ with an oxide layer of 50% B and 50% Ba, at 10.9×10¹⁴ cations/cm²", "family": "thinner and thicker dipole layers between amorphous silica and largely crystalline hafnia", "design": {"dopant": "B", "codopant": "Ba", "share": 50, "cations": 12}, "added_cations_1e14_per_cm2": {"B": 5.44, "Ba": 5.44}, "method": "Learned potentials made this structure. NEP89 quenched the two films, and PET-MAD relaxed them, and then, with every mass set to 25 u, melted the middle of the stack at 5000 K, held it at 3200 K for 4.5 ps, cooled it to 1400 K in 9 ps and then to 100 K, and relaxed it. r²SCAN at 500 eV (PAW, Γ point, dipole correction) then relaxed it for up to 12 steps, towards 0.12 eV/Å. Atoms tagged 0 stayed where the potentials put them, and those tagged 2 moved as one body. The undoped stacks' and crystalline oxides' values were calculated beforehand in the DFT code, with the same PAW files. A threshold shift is the vacuum step of a blank, which is the same stack with a layer of HfO₂, less this stack's. The blank's layer has as many cations as this one. What HSE06 adds to the blank is taken from a blank with eight. No cell was tested for whether bonds still join the silica to the hafnia.", "check_against_measurements": "At this dose the method failed its check. With La, Al and Y, mean shifts from the blank were 0.37 V off, where predicting no shift gives 0.29, though the three came out in the measured order. From the stack with no layer, which wasn't the check's zero, they were 0.20 V off. The measured values were interpolated or scaled from other doses, and the other elements and quantities are unchecked at this one. No measured shift was compared for B. No measured shift was compared for Ba.", "limits": "There is no silicon channel, gate metal or fixed charge, and the layer was put at the interface by hand. The potentials have no explicit long-range electrostatics. PET-MAD's energies favour large dipoles more than r²SCAN's do, so it probably exaggerates differences between layers. The slab's free faces can set its gap. The melt's height is fixed by an assumed volume for each oxide, which the added thickness mostly repeats.", "note": "This is one small glass. Its step scatters from glass to glass by 0.6 to 1.2 V, depending on the layer, so only the mean of many is a prediction. A state's shares are as the DFT code divides it among the atoms, and another division would give other shares.", "zero_of_the_shifts": "The blank only adds HfO₂ to HfO₂, which should shift nothing, yet its vacuum step lies 0.41 ± 0.05 V from that of the stack with no layer, for an unknown cause. So the zero of these shifts is unsure by about that much, and those from the blank were mostly more negative than the measured ones.", "threshold_shift_of_all_cells_V": {"mean": -1.171, "standard_error": 0.091, "cells": 126, "mean_from_the_stack_with_no_layer": -0.758}, "r2SCAN": {"vacuum_step_hafnia_less_silica_eV": -0.46, "slab_gap_eV": 4.354, "highest_filled_state_shares": {"O": 0.93, "Si": 0.0, "Hf": 0.01, "B": 0.02, "Ba": 0.03}, "lowest_empty_state_shares": {"O": 0.66, "Si": 0.11, "Hf": 0.03, "B": 0.04, "Ba": 0.16}, "threshold_shift_V": -1.456, "largest_force_left_eV_per_angstrom": 0.079, "dopants": {"B": {"effective_coordination_number": 2.93, "oxygen_bond_angstrom": 1.372, "share_of_its_oxygens_on_Si": 0.12, "share_of_its_oxygens_on_Hf": 0.56}, "Ba": {"effective_coordination_number": 5.86, "oxygen_bond_angstrom": 2.701, "share_of_its_oxygens_on_Si": 0.4, "share_of_its_oxygens_on_Hf": 0.43}}, "Si_O_Si_bridges": 45, "oxygens_on_one_Si": 6, "O_O_bonds": 0}, "structure_from_the_learned_potentials": {"cell_angstrom": [10.5, 10.5, 31.0], "elements": "O Si Si Si O O O Si O O O Si Si O Si O Si Si Si O Si O O Si O O O Si Si O O O O O Si O O Si O O Si O O O O Si O O Si O O O O Si O Si O O O Si Si O O Si O O O O O O O O O O O O O O O Hf O O O Hf O O O Hf O O Hf O Hf O O O O Hf O O O Hf O O Hf O O Hf Hf Hf O O O Hf O Hf O O O O O Hf Hf Hf Hf O O O Hf Hf O O Hf O O O Hf Hf Hf O Hf O O O O O B O B B O O B O Ba Ba O Ba O O O Ba O B B O Ba O O O Ba", "tags": "001111000001101110010001101001100011101001111100110101001111100011011110122121111112121212212111211222211221211221212212121221111222122211212221111111111111111111111111111", "positions_angstrom": [[3.377, 3.662, 6.142], [4.443, 4.417, 7.125], [7.24, 6.662, 9.261], [4.647, 0.708, 13.94], [9.494, 6.366, 11.694], [1.438, 6.451, 12.26], [4.053, 10.207, 8.59], [3.452, 9.07, 7.587], [10.32, 10.194, 5.955], [0.429, 7.787, 7.238], [9.6, 4.135, 7.453], [3.687, 8.87, 12.094], [5.139, 10.12, 9.774], [0.727, 4.237, 5.498], [4.351, 3.498, 12.855], [4.834, 9.023, 10.939], [0.236, 7.468, 11.58], [1.226, 7.245, 8.587], [0.24, 4.218, 8.572], [3.345, 4.778, 13.147], [5.361, 7.169, 7.07], [0.87, 9.965, 8.41], [9.397, 2.346, 5.464], [7.861, 9.492, 9.966], [0.654, 1.285, 10.328], [4.699, 8.564, 6.683], [7.382, 2.314, 11.861], [9.644, 3.925, 5.866], [10.428, 0.563, 9.085], [10.283, 8.668, 12.514], [9.113, 10.368, 9.605], [4.219, 6.012, 7.003], [7.773, 5.666, 8.097], [6.551, 6.678, 6.078], [0.78, 2.824, 10.897], [4.66, 3.505, 11.27], [10.24, 3.711, 10.006], [0.819, 9.331, 6.91], [6.111, 0.666, 13.272], [2.749, 7.837, 8.425], [1.814, 3.294, 6.344], [8.17, 7.93, 9.736], [0.542, 2.819, 12.446], [2.26, 9.167, 11.572], [7.121, 7.124, 12.929], [3.01, 6.087, 12.151], [6.019, 4.172, 6.733], [0.948, 5.666, 8.683], [6.62, 0.897, 11.749], [5.408, 0.978, 10.661], [9.992, 1.498, 7.832], [7.52, 10.063, 11.479], [1.41, 1.772, 5.934], [3.622, 4.117, 10.166], [2.364, 9.515, 6.459], [7.235, 5.285, 6.588], [3.891, 7.333, 12.722], [2.267, 3.328, 10.496], [0.588, 7.723, 10.014], [7.312, 3.293, 13.169], [7.907, 6.108, 12.013], [4.112, 3.984, 8.65], [5.928, 7.349, 8.598], [10.37, 1.303, 6.25], [7.087, 5.801, 10.614], [5.776, 3.746, 13.596], [1.483, 3.366, 7.942], [6.577, 9.873, 9.065], [3.907, 9.854, 13.446], [8.075, 4.644, 12.776], [3.423, 5.675, 10.638], [8.346, 4.826, 5.471], [6.81, 9.6, 19.639], [3.427, 5.336, 23.718], [10.426, 0.085, 23.715], [8.578, 1.474, 21.911], [6.925, 7.863, 23.528], [2.266, 4.93, 18.178], [10.164, 1.562, 19.844], [3.217, 8.383, 21.237], [1.592, 6.734, 21.918], [1.716, 1.59, 21.86], [3.478, 9.778, 19.753], [10.427, 3.862, 25.104], [10.426, 6.765, 19.872], [8.675, 2.568, 25.475], [9.098, 10.019, 18.373], [1.676, 1.199, 23.998], [1.332, 9.217, 21.076], [5.175, 7.821, 25.484], [3.427, 3.86, 25.101], [9.009, 6.553, 15.113], [5.178, 1.198, 23.998], [1.309, 2.367, 17.588], [0.058, 4.262, 19.683], [9.65, 2.843, 16.05], [3.425, 2.609, 23.514], [8.507, 0.4, 20.083], [5.232, 1.413, 21.849], [1.68, 5.008, 25.535], [3.426, 0.082, 23.712], [8.676, 6.454, 24.015], [1.675, 2.568, 25.469], [5.042, 4.07, 21.76], [1.71, 5.69, 20.021], [8.676, 10.265, 25.532], [10.427, 5.338, 23.722], [6.94, 8.103, 21.272], [10.425, 9.118, 25.11], [10.357, 3.87, 17.638], [6.786, 8.41, 16.425], [5.176, 2.567, 25.47], [10.419, 2.613, 23.517], [8.727, 5.43, 20.01], [5.177, 5.007, 25.534], [10.377, 7.981, 21.494], [10.417, 7.865, 23.529], [8.674, 7.822, 25.49], [1.968, 4.068, 21.206], [6.925, 2.611, 23.515], [5.544, 6.433, 21.706], [8.676, 1.201, 24.0], [6.984, 2.885, 21.486], [5.178, 6.45, 24.012], [6.928, 3.86, 25.103], [8.744, 9.252, 21.299], [7.509, 7.108, 19.517], [6.984, 1.768, 19.81], [5.103, 0.317, 19.966], [3.426, 9.116, 25.107], [6.928, 5.336, 23.72], [1.677, 10.263, 25.529], [0.079, 2.82, 21.3], [5.175, 10.263, 25.53], [1.674, 7.822, 25.482], [8.678, 5.009, 25.536], [7.852, 8.479, 18.021], [3.422, 2.696, 21.424], [6.926, 9.116, 25.11], [8.767, 3.939, 21.44], [1.676, 6.451, 24.012], [6.927, 0.083, 23.715], [3.424, 7.861, 23.527], [8.597, 6.68, 21.869], [3.228, 6.962, 19.921], [3.419, 3.29, 16.86], [5.68, 5.169, 21.231], [9.511, 0.852, 14.681], [3.344, 4.646, 17.37], [9.087, 2.038, 15.093], [9.415, 7.487, 17.265], [5.175, 9.088, 21.504], [9.62, 6.535, 16.311], [5.265, 0.625, 17.824], [5.672, 6.621, 15.081], [8.337, 9.016, 14.254], [6.648, 4.728, 20.326], [6.116, 3.358, 17.839], [4.415, 5.372, 17.037], [8.483, 4.428, 18.247], [4.016, 2.097, 19.673], [1.252, 10.359, 18.641], [3.052, 0.957, 16.899], [4.439, 0.728, 16.8], [2.562, 2.256, 17.154], [0.073, 5.513, 16.573], [1.047, 0.32, 13.058], [4.934, 0.712, 15.504], [7.946, 2.677, 14.497], [3.808, 2.043, 13.414], [0.026, 4.803, 13.988]]}, "structure_after_r2SCAN": {"cell_angstrom": [10.5, 10.5, 31.0], "elements": "O Si Si Si O O O Si O O O Si Si O Si O Si Si Si O Si O O Si O O O Si Si O O O O O Si O O Si O O Si O O O O Si O O Si O O O O Si O Si O O O Si Si O O Si O O O O O O O O O O O O O O O Hf O O O Hf O O O Hf O O Hf O Hf O O O O Hf O O O Hf O O Hf O O Hf Hf Hf O O O Hf O Hf O O O O O Hf Hf Hf Hf O O O Hf Hf O O Hf O O O Hf Hf Hf O Hf O O O O O B O B B O O B O Ba Ba O Ba O O O Ba O B B O Ba O O O Ba", "tags": "001111000001101110010001101001100011101001111100110101001111100011011110122121111112121212212111211222211221211221212212121221111222122211212221111111111111111111111111111", "positions_angstrom": [[3.377, 3.662, 6.142], [4.443, 4.417, 7.125], [7.236, 6.659, 9.258], [4.623, 0.68, 13.912], [9.478, 6.345, 11.67], [1.427, 6.421, 12.244], [4.053, 10.207, 8.59], [3.452, 9.07, 7.587], [10.32, 10.194, 5.955], [0.429, 7.787, 7.238], [9.6, 4.135, 7.453], [3.659, 8.846, 12.073], [5.137, 10.115, 9.778], [0.727, 4.237, 5.498], [4.362, 3.483, 12.843], [4.82, 9.016, 10.934], [0.23, 7.443, 11.576], [1.226, 7.245, 8.587], [0.24, 4.218, 8.572], [3.354, 4.76, 13.135], [5.361, 7.169, 7.07], [0.87, 9.965, 8.41], [9.397, 2.346, 5.464], [7.862, 9.481, 9.952], [0.649, 1.27, 10.331], [4.699, 8.564, 6.683], [7.403, 2.265, 11.892], [9.644, 3.925, 5.866], [10.428, 0.563, 9.085], [10.274, 8.616, 12.546], [9.105, 10.359, 9.571], [4.219, 6.012, 7.003], [7.773, 5.666, 8.097], [6.551, 6.678, 6.078], [0.799, 2.805, 10.902], [4.693, 3.511, 11.261], [10.264, 3.699, 10.009], [0.819, 9.331, 6.91], [6.096, 0.603, 13.264], [2.749, 7.837, 8.425], [1.814, 3.294, 6.344], [8.173, 7.921, 9.721], [0.554, 2.792, 12.451], [2.234, 9.132, 11.534], [7.112, 7.114, 12.902], [3.003, 6.069, 12.145], [6.019, 4.172, 6.733], [0.948, 5.666, 8.683], [6.628, 0.86, 11.756], [5.42, 0.967, 10.667], [9.992, 1.498, 7.832], [7.537, 10.039, 11.47], [1.41, 1.772, 5.934], [3.629, 4.098, 10.17], [2.364, 9.515, 6.459], [7.235, 5.285, 6.588], [3.876, 7.319, 12.699], [2.296, 3.271, 10.497], [0.566, 7.714, 10.006], [7.325, 3.268, 13.176], [7.89, 6.092, 11.992], [4.112, 3.984, 8.65], [5.928, 7.349, 8.598], [10.37, 1.303, 6.25], [7.07, 5.79, 10.596], [5.784, 3.692, 13.612], [1.483, 3.366, 7.942], [6.57, 9.862, 9.065], [3.853, 9.852, 13.409], [8.05, 4.622, 12.736], [3.396, 5.652, 10.627], [8.346, 4.826, 5.471], [6.816, 9.476, 19.604], [3.44, 5.195, 23.63], [10.438, -0.056, 23.627], [8.566, 1.342, 21.828], [6.938, 7.722, 23.44], [2.157, 4.771, 18.016], [10.199, 1.392, 19.802], [3.228, 8.217, 21.142], [1.604, 6.581, 21.814], [1.734, 1.458, 21.776], [3.475, 9.621, 19.665], [10.439, 3.721, 25.016], [10.437, 6.642, 19.761], [8.687, 2.427, 25.387], [9.027, 9.987, 18.245], [1.689, 1.058, 23.91], [1.348, 9.067, 21.007], [5.188, 7.68, 25.396], [3.44, 3.72, 25.013], [8.697, 6.3, 15.184], [5.19, 1.057, 23.91], [1.305, 2.193, 17.608], [0.07, 4.132, 19.606], [9.875, 2.836, 15.862], [3.437, 2.469, 23.426], [8.51, 0.292, 20.017], [5.233, 1.272, 21.762], [1.693, 4.868, 25.447], [3.439, -0.058, 23.624], [8.689, 6.313, 23.927], [1.688, 2.427, 25.381], [5.044, 3.942, 21.64], [1.712, 5.561, 19.947], [8.689, 10.124, 25.444], [10.44, 5.197, 23.634], [6.952, 7.965, 21.194], [10.438, 8.977, 25.022], [10.476, 3.833, 17.543], [6.719, 8.37, 16.388], [5.189, 2.426, 25.382], [10.431, 2.472, 23.429], [8.737, 5.297, 19.915], [5.189, 4.866, 25.446], [10.384, 7.842, 21.411], [10.43, 7.724, 23.441], [8.686, 7.681, 25.402], [1.999, 3.929, 21.098], [6.938, 2.47, 23.427], [5.568, 6.294, 21.607], [8.688, 1.06, 23.912], [6.995, 2.76, 21.406], [5.191, 6.309, 23.924], [6.94, 3.719, 25.015], [8.777, 9.111, 21.191], [7.53, 6.991, 19.422], [6.992, 1.652, 19.728], [5.088, 0.165, 19.901], [3.439, 8.976, 25.019], [6.941, 5.196, 23.632], [1.69, 10.122, 25.441], [0.109, 2.681, 21.215], [5.188, 10.122, 25.442], [1.686, 7.681, 25.394], [8.691, 4.868, 25.448], [7.809, 8.422, 17.959], [3.437, 2.551, 21.342], [6.939, 8.975, 25.022], [8.781, 3.798, 21.338], [1.689, 6.31, 23.924], [6.94, -0.058, 23.627], [3.437, 7.72, 23.439], [8.615, 6.541, 21.771], [3.241, 6.804, 19.804], [3.402, 3.099, 16.822], [5.696, 5.036, 21.12], [9.476, 0.798, 14.616], [3.308, 4.456, 17.306], [9.166, 2.022, 15.019], [9.392, 7.508, 17.122], [5.17, 8.933, 21.423], [9.488, 6.44, 16.275], [5.297, 0.459, 17.769], [5.838, 6.394, 15.167], [8.291, 8.965, 14.283], [6.669, 4.596, 20.221], [6.134, 3.178, 17.76], [4.4, 5.177, 17.045], [8.556, 4.309, 18.114], [4.022, 1.957, 19.578], [1.204, 10.139, 18.553], [3.047, 0.77, 16.92], [4.435, 0.596, 16.779], [2.552, 2.068, 17.161], [0.044, 5.521, 16.486], [1.045, 0.28, 13.066], [4.898, 0.691, 15.474], [7.991, 2.693, 14.508], [3.812, 2.026, 13.375], [-0.023, 4.806, 13.943]]}, "run_times": ["melt and quench of 2 cells with the learned potential PET-MAD, 64 runs (171 atoms): 2,115 to 7,243 s each on 4 vCPUs (AMD EPYC, Intel Xeon).", "r²SCAN relaxation, 126 runs (171 atoms): 145 to 894 s each on 16 vCPUs (AMD EPYC, Intel Xeon).", "HSE06 single point, 4 runs (171 atoms): 556 to 896 s each on 16 vCPUs (AMD EPYC, Intel Xeon)."]}